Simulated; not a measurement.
{"formula": "Fe2Rh3", "space_group": "P-3m1", "property": "relaxed structure and formation energy", "method": {"name": "r²SCAN", "program": "dft", "known_error": "On magnetic metals in our tests, it missed measured formation enthalpies by 0.08 eV per atom and volumes by 2% on average. Its competing phases and elements may have used any of our builds. Put on one zero, their energies agreed within 0.13 meV per atom in nine of ten, but about one magnetic run in fifty ended in another state."}, "notes": ["A learned potential took the relaxation's first steps, and DFT finished it. No distortion of lower symmetry was looked for, except any that an order of spins or orbitals brings, so the crystal may be unstable against one.", "The hull is built from a list of measured and predicted phases of these elements, in the same method. Most of those were relaxed by a learned potential and then loosely by DFT, which in a few left the potential's cell as it was.", "In our tests the cohesive energies of 22 transition metals missed by 0.4 eV per atom on average, and a compound carries its elements' errors in proportion.", "The states at the Fermi level are averaged over about 0.1 eV.", "A label such as Rh1 counts that element's sites, in the structure's order.", "The formation energy is relative to ferromagnetic bcc Fe and fcc Rh.", "Our list of phases has no other structure of this formula, so none was compared.", "r²SCAN puts the magnetic metals Cr, Fe and Co too low in energy beside many of their compounds, so one that has been made can seem unstable, most of all where that element is among its competing phases. In our tests, the formation energies of CoSb, Co₂P, Zr₂Co, HfCo₂, FeGe, FeSi and Cr₃Si lay about 0.1 to 0.2 eV per atom above measured ones, but those of Pt's alloys with Cr or Fe (CrPt₃, FePt, FePt₃ and Fe₃Pt) lay about as far below.", "The calculation leaves out spin–orbit coupling, which is strong on Rh, and can change or remove the moments, and with them the order and any gap.", "r²SCAN can give a metal moments that are too large, or that the real one lacks, and can choose the wrong order."], "structure": {"cell": {"a": 2.746, "c": 10.374}, "sites": [["Fe", "2d", "1/3", "2/3", 0.1989], ["Rh", "1a", 0, 0, 0], ["Rh", "2d", "1/3", "2/3", 0.6096]], "relaxed_in": "r²SCAN", "before_relaxation": {"source": "a calculated one from the Alexandria database", "space_group": "P-3m1", "cell": {"a": 2.694, "c": 10.708}, "sites": [["Fe", "2d", "1/3", "2/3", 0.1995], ["Rh", "1a", 0, 0, 0], ["Rh", "2d", "1/3", "2/3", 0.6064]]}}, "values": {"formation_energy_eV_per_atom": -0.063, "energy_above_hull_meV_per_atom": 126, "cohesive_energy_eV_per_atom": 5.19, "band_gap_eV": 0.0, "states_at_fermi_level_per_eV_per_atom": 0.79, "unenhanced_sommerfeld_coefficient_mJ_per_K2_per_mol_of_atoms": 1.86, "density_g_per_cm3": 10.3, "volume_Å3_per_atom": 13.55, "magnetic_order": "antiferromagnetic", "kind_of_order_is_decided_in_this_method": true, "net_moment_μB_per_formula_unit": 0.0, "dimensions_of_bonding": 3, "is_polar": false, "nearest_neighbours_Å": {"Fe–Rh": 2.54}, "neighbours": {"Fe": "6 Rh (3 at 2.54 and 3 at 2.60 Å) and 6 Fe at 2.75 Å [cuboctahedron]", "Rh1": "6 Fe at 2.60 Å and 6 Rh at 2.75 Å [cuboctahedron]", "Rh2": "3 Fe at 2.54 Å and 9 Rh (6 at 2.75 and 3 at 2.77 Å) [anticuboctahedron]"}, "lowest_mixture_of_other_formulas": [{"formula": "FeRh", "space_group": "Pm-3m", "share_of_atoms": 0.733, "formation_energy_eV_per_atom": -0.235, "structure_is_from": "the Materials Project"}, {"formula": "FeRh7", "space_group": "Fm-3m", "share_of_atoms": 0.267, "formation_energy_eV_per_atom": -0.065, "structure_is_from": "Alexandria"}], "energy_above_that_mixture_meV_per_atom": 126}, "run_times": {"relaxation_and_ground_state": ["The learned potential PET-OMat, first guess at the structure, which DFT may not use (5 atoms): 6 s on 4 vCPUs (AMD EPYC).", "r²SCAN single point, 10 runs: from 8 s (5 atoms, 225 k-points, spin-polarised) to 26 s (5 atoms, 1,620 k-points, spin-polarised) on 4 vCPUs (Intel Xeon), summing to 2.5 min.", "r²SCAN single point, 7 runs (spin-polarised): from 5 s (10 atoms, 392 k-points, light settings) to 33 s (20 atoms, 192 k-points, light settings) on 16 vCPUs, summing to 1.9 min.", "r²SCAN relaxation, 6 runs (spin-polarised): from 8 s (5 atoms, 784 k-points, 9 steps) to 45 s (10 atoms, 320 k-points, 8 steps) on 16 vCPUs, summing to 1.8 min.", "r²SCAN single point with band energies (10 atoms, 900 k-points, bands at 231 k-points, spin-polarised): 13 s on 16 vCPUs (AMD EPYC).", "Together these used 72 vCPU-minutes."]}}